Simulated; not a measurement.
{"formula": "YAl2Si2", "space_group": "P-3m1", "property": "a calculation that gave no result", "of": {"calculation": "a search for hops in a learned potential", "settings": {"ion": "Al", "by": "vacancy"}}, "method": {"name": "a search for hops in a learned potential, for the crystal as relaxed in r²SCAN", "program": "UPET 0.3.1, and the DFT code"}, "structure": {"cell": {"a": 4.179, "c": 6.619}, "sites": [["Y", "1a", 0, 0, 0], ["Al", "2d", "1/3", "2/3", 0.3578], ["Si", "2d", "1/3", "2/3", 0.7384]], "relaxed_in": "r²SCAN", "starting_structure": "a measured one from the Crystallography Open Database"}, "ground_state": {"method": "r²SCAN", "program": "dft", "energy_above_hull_meV_per_atom": 0, "magnetic_order": "none"}, "notes_on_the_results": {"notes": ["No barrier is given for Al by vacancies, since the lowest path that was found between Al's own sites needs a hop of 3.06 Å, while Si's lie 2.50 Å from them, so that a cycle of jumps through those, which isn't tried, may be lower. So DFT had no sound path to calculate. The search ran in the learned potential PET-MAD, in a supercell of 45 atoms that repeats every 9.8 Å, with the crystal's lattice held. The vacancy and its saddles were then relaxed again in a cell of 315 atoms (19.9 Å), whose energies are given. Energies are counted from the vacancy's lowest form. The hops are one of 3.06 Å, with its saddle at 0.80 eV; one of 5.18 Å, at 1.26 eV; one of 4.18 Å along a, at 1.33 eV; one of 5.32 Å along ⟨−1 1 2⟩, at 4.22 eV. As the potential relaxes them, without DFT, the hops that it followed to a saddle cross the crystal in the ab plane at 0.80 eV, which fails a check and may be far off. That figure doesn't count as a value. Every barrier, place, length and energy here, but the perfect crystal's, comes from structures that the learned potential relaxed and DFT didn't. Within one search, any second potential only recalculates the energies, with no atom moved, and its figures aren't given here."]}, "run_times": {"this_calculation": ["The learned potential PET-MAD, relaxations and nudged elastic bands for a vacancy's hops, then single points of the smaller cell in PET-OMat (44 atoms, at least 4 paths, minima and saddles relaxed again with 314 atoms): 2.3 min on 16 vCPUs (AMD EPYC)."]}}